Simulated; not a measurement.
{"formula": "Ba3In6Sn5", "space_group": "Pmmn", "property": "orbital make-up of the electronic states", "method": {"name": "r²SCAN, with Löwdin's projections of the states", "program": "our DFT code", "known_error": "In our tests on 61 crystals, our DFT code and VASP agreed within 0.05 eV on a centre and 1 point on a share nine times in ten, but another choice of orbitals often changes a share by 10 to 60% of itself, and typically moves a centre by 0.1 eV, or by 0.3 for an early metal's d and 0.7 for a metal's p."}, "notes": ["Our DFT code projects the states on free atoms' orbitals, made orthogonal by Löwdin's method, and our own script averages over energy, so counts and shares are approximate.", "A shell's centre is the mean energy of the middle 80% of its filled states, over all its element's atoms, and its marks are the means around their 10% and 90% points. Its count includes its share of the bonds, so a formally empty shell has one too.", "Energies are from the Fermi level, and states are counted down to −17 eV. A shell may have gaps between its marks, so its centre is a mean and needn't be a level. Weight in a distant band can pull a mark far out, and the centre too.", "Densities of states are of both spins, and are converged to about 5%, except beside narrow peaks and in dips. Those at the Fermi level are averaged over about 0.1 eV, so beside a steep edge they take in its tail.", "The rest of the states lies in shells that aren't named, such as most elements' outer s, or in no orbital, as between the atoms. Most metals' empty p shells aren't projected on, so their neighbours' counts and shares take in part of that weight.", "The empty d shell of Ba is projected on for the shares, and not for the counts.", "The d shell of Ba is wide enough to take in part of the neighbours' states, so its weight at the Fermi level can be too high.", "These states are calculated without spin–orbit coupling, which would split Ba 5p, In 5p and Sn 5p.", "The remaining notes are on the crystal's structure and ground state.", "r²SCAN puts grey tin, the reference for Sn, about 0.1 eV per atom too far below white tin, the metal (against the real difference in Mehl et al., arXiv:2010.07168). So a metal's formation energy can be about 0.1 eV too high for each Sn atom, as our fit to measured intermetallics also finds, with a wide scatter. That changes its energy above the hull only where elemental Sn is a competing phase."], "caution": "The crystal's structure or ground state is in some doubt; see the notes after the results.", "structure": {"origin_choice": 2, "cell": {"a": 4.877, "b": 15.492, "c": 11.776}, "sites": [["Ba", "2a", 0.25, 0.25, 0.2479], ["Ba", "4e", 0.25, 0.5853, 0.2481], ["In", "2b", 0.25, 0.75, 0.0229], ["In", "2b", 0.25, 0.75, 0.5042], ["In", "4e", 0.25, 0.0893, 0.5063], ["In", "4e", 0.25, 0.5769, 0.8834], ["Sn", "2a", 0.25, 0.25, 0.65], ["Sn", "4e", 0.25, 0.1093, 0.9809], ["Sn", "4e", 0.25, 0.5801, 0.6353]], "relaxed_in": "r²SCAN", "starting_structure": "a calculated one from the Alexandria database"}, "values": {"filled_shells": {"Ba 5p": {"electrons_per_atom": 6.0, "centre_eV": -14.47, "lower_mark_eV": -14.6, "upper_mark_eV": -14.3}, "In 5s": {"electrons_per_atom": 1.3, "centre_eV": -5.48, "lower_mark_eV": -9.1, "upper_mark_eV": -1.5}, "In 5p": {"electrons_per_atom": 2.1, "centre_eV": -3.42, "lower_mark_eV": -8.6, "upper_mark_eV": -0.7}, "Sn 5s": {"electrons_per_atom": 1.5, "centre_eV": -7.31, "lower_mark_eV": -9.4, "upper_mark_eV": -2.9}, "Sn 5p": {"electrons_per_atom": 2.9, "centre_eV": -2.75, "lower_mark_eV": -6.4, "upper_mark_eV": -0.8}}, "states_at_the_fermi_level_per_eV_per_atom": 0.31, "mean_states_per_eV_per_atom_in_ranges_from_the_fermi_level": {"−1.5 to 0 eV": 0.39, "−0.3 to 0 eV": 0.33, "0 to 0.3 eV": 0.41, "0 to 1.5 eV": 0.53}, "shares_at_the_fermi_level_percent": {"In 5p": 29, "Sn 5p": 26, "Ba 5d": 19, "In 5s": 15, "Sn 5s": 7, "the rest": 5}, "states_at_the_fermi_level_per_eV_per_atom_of_its_element": {"Ba 5d": 0.28, "In 5s": 0.11, "In 5p": 0.21, "Sn 5s": 0.057, "Sn 5p": 0.22}}, "ground_state": {"method": "r²SCAN", "program": "our DFT code", "energy_above_hull_meV_per_atom": 49, "magnetic_order": "none"}, "notes_on_the_results": {"notes": ["Within 1.5 eV of the Fermi level the density of states, per eV and atom and averaged over about 0.1 eV, is highest (0.74) at the upper end of that range. Within 1.5 eV of the Fermi level it is lowest (0.29) at −0.65 eV.", "The remaining notes are on the crystal's structure and ground state.", "The crystal's relaxation moved far from the starting structure."]}, "run_times": {"this_property": ["Our DFT code, r²SCAN single point with density of states, 2 runs (28 atoms, 63 k-points, 420-point k-mesh for the density of states): 3.6 to 5.9 min each on 16 vCPUs (Intel Xeon).", "Of these, the runs added for the analysis of the shells (methods run: r²SCAN) used 58 vCPU-minutes.", "Of these, the runs added for the analysis of the Fermi level (methods run: r²SCAN) used 94 vCPU-minutes.", "A calculation may also rest on runs that weren't added for it."]}}